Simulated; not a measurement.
{"film": "amorphous In–Zn oxide (In:Zn = 5:1)", "defect": "one added F", "series": "Added F atoms in amorphous In–Zn oxide (In:Zn = 5:1), from site to site", "method": "Plane-wave PAW DFT in our DFT code, at the one k-point (¼, ¼, ¼) and at the film's own fixed lattice. r²SCAN found the structures, with the middle of a smooth cutoff at 330 eV in the searches and then at 540 eV. HSE06, DD-PBE0 and HISS are single points at those structures, at 510 eV. DD-PBE0 has 1/ε∞ = 0.244 of exact exchange, by the film's calculated ε∞, and HISS is a double range-separated hybrid. An even number of electrons was relaxed without spin, and then tested for a lower magnetic state in r²SCAN, but not in the hybrids. \"HSE06, relaxed\" is no single point, but has each structure converged again in HSE06. At each charge DFT relaxed starting structures about the site. Where a first round of those gave a form of the wanted sort, with an even number of electrons, a learned potential proposed more. The lowest form of that sort was taken, which needn't be the lowest in the cell. Where hops were searched, it then settled, step by step, into any lower minimum that it reaches with its charge kept, either over less than 0.2 eV or, if that minimum is no hop away, by a way no higher than its lowest hop. The film wasn't annealed about it. Only the ion F⁻ was searched, between the film's atoms or in the place of an O that it pushes out. The first starts lay within about 3.5 Å of the chosen O, and were followed wherever they relaxed to. A formation energy has the Fermi level at the same method's conduction edge, counts F from ½F₂ at rest, and has Kumagai and Oba's correction for a charge's images. The edges are from a 2×2×2 mesh through Γ. Electrons that spread over more than a quarter of the atoms are the band's, and give no value. Atoms' charges and spins, lengths and harmonic wavenumbers are r²SCAN's, the last with all but the defect's own atoms held. A free energy adds the ideal gases, those atoms' modes and an O₂'s spin states, less the chosen O's three modes for each O of the film that those atoms include or replace, and no other change in the film's vibrations or edges. To see whether the glass itself had relaxed, each of r²SCAN's forms was undone and relaxed, which can miss a gain. A form one hop away wasn't, and may include one. It's the end of a hop that was recorded, and others may end lower. In, Ga and Zn count as bonded to O, F or N within 2.65, 2.35 and 2.5 Å, and to Cl within 0.35 more. Two anions are bonded within 2.1 Å, or 2.3 with Cl. A metal's count of O leaves out an added O₂. Its bond to O is broken or made if it passes that length by 0.15 Å on both sides. Coordinates are in Å from the middle of the defect's anions, or from the O that has most of a lone hole, as are a form's distances to the chosen site and to other forms. The film's change leaves out any atom that is added or taken out, with its bonds.", "film's_making": "The film is modelled by 7 cubic, periodic and stoichiometric cells of 174 atoms, with no surface and no hydrogen of their own. A learned potential cooled each from a melt, at 30 K/ps from 1,900 to 700 K, at no pressure. Most compositions were cooled more slowly, but those like this one then tend to crystallise. 1 more of this film's cells was dropped for beginning to crystallise. r²SCAN relaxed the cells to zero pressure, though a cube keeps a shear stress of about 1 GPa, and aged them: it put a vacancy (neutral, and +2) or a proton at each O, or a hydride beside each metal atom, relaxed, undid that and relaxed again, and kept any form that was over 0.04 eV lower with no O–O or metal–metal bond. A wider search can still find lower ones. A sputtered or ALD film isn't made so, and its structure may differ.", "known_errors": "At 30 sites of ten such defects in three compositions, r²SCAN's search was repeated with up to twice the starts and other random shakes. Of their 55 forms, 51 kept their energy within 0.05 eV. The other four differed by 0.3 to 0.5 eV (20 to 35% of r²SCAN's mean gap), two each way, so a search can miss a lower form. In cells four times as large, relaxed again in r²SCAN at the lower cutoff and with no new search, 55 formation energies moved by 0.13 eV, and 39 levels by 0.12 (root mean squares; both about 9% of that gap). Those of charged added O, of two holes and of two trapped electrons moved by up to 0.5. At the same structures, 16 r²SCAN levels differed in VASP by 0.04 eV, and 47 formation energies by 0.08 (root mean squares; 3 and 6% of that gap).", "lab_check": "No energy or level of this defect in an amorphous film was compared with a measurement, so those and their trends with composition are unchecked. In crystals, the enthalpies of making ZnF₂ and GaF₃ from their metals' oxides and F₂, with O₂ given off, were compared with measured ones, at 298 K and with r²SCAN's harmonic modes. HSE06's were 2.5% off (0.05 eV for each F; a root mean square), within our bar of 0.2 eV, r²SCAN's and DD-PBE0's 3%, and HISS's 6%. HSE06's gap of amorphous InGaZnO₄ is 21% under measured ones, and DD-PBE0's and HISS's are 8 to 9% over.", "cell": {"atoms": "In60 Zn12 O102", "side_Å": 13.25, "film's_density_g/cm³": 6.63}, "site": "cell 4, site 123, an O that was chosen at random, apart from its cell's others", "cell's_gap_eV": {"r²SCAN": 0.75, "HSE06": 1.75, "DD-PBE0": 2.38, "HISS": 2.64, "HSE06, relaxed": 1.83}, "calculated_static_permittivity_in_the_correction": 15.4, "charges": [{"charge": "−1", "starting_structures": "45", "it_is": "a fluoride ion", "its_anions": [{"atom": "F", "its_metals_(and_how_many_O_each_has)": "In at 2.18 Å (5 O), In at 2.21 Å (5 O), In at 2.23 Å (4 O)", "Bader_charge_e": -0.8}], "from_the_chosen_site_Å": 4.57, "film's_change": {"furthest_move": "In by 1.25 Å", "move_over_0.5_Å": "3 In and 2 O", "bonds_broken": "4 In–O", "bonds_made": "5 In–O"}, "atoms_within_3.5_Å_xyz": "F 0.00 0.00 0.00; In 0.93 -1.47 1.31; In 1.65 0.54 -1.38; In -1.54 1.54 0.48; O -0.03 1.80 1.87; O -0.06 0.41 -2.57; O 2.50 -0.68 0.23; O -0.31 -2.63 0.03; O -2.65 -0.08 -0.17; In -2.07 -1.94 -0.98; O -0.98 2.82 -1.01; O -0.32 -1.14 2.98; O 2.14 2.43 -0.37; O 2.06 -1.57 -2.30", "its_own_atoms'_wavenumbers_cm⁻¹": [401, 326, 244], "formation_energy_eV": {"r²SCAN": -2.89, "HSE06": -2.92, "DD-PBE0": -3.2, "HISS": -3.8, "HSE06, relaxed": -2.95}, "of_which_the_images'_correction_in_r²SCAN_eV": 0.06, "to_add_for_a_free_energy_eV": {"against": "1 bar of F₂", "100 °C": 0.34}}], "note_on_the_runs": "A run of rough relaxations has up to four, with the time of all and the steps of the longest.", "run_times": ["rough r²SCAN relaxations of a search, in our DFT code, 13 runs (174 to 175 atoms): 88 to 1,111 s each on 4 vCPUs (AMD EPYC, Intel Xeon).", "relaxations with a learned potential, and not DFT (175 atoms): 7 s on one shared H100.", "r²SCAN relaxation and single point, in our DFT code (175 atoms): 321 s on 8 vCPUs (AMD EPYC 9755).", "single points in HSE06, DD-PBE0, HISS, with the search for lower states, in our DFT code (175 atoms): 67 s on one H100.", "HSE06 relaxation and single point, in our DFT code (175 atoms): 25 s on one H100.", "r²SCAN force constants by finite differences, in our DFT code, 2 runs (174 to 175 atoms): 220 to 440 s each on 8 vCPUs (AMD EPYC, AMD EPYC 9755).", "the molecule F₂ in each method, with its modes, in our DFT code (2 atoms): 262 s on 8 vCPUs (AMD EPYC 9755).", "rough r²SCAN relaxations of a search, in our DFT code (174 atoms): 12 s on one H200.", "r²SCAN relaxation and single point, in our DFT code (174 atoms): 16 s on one H200.", "single points in HSE06, DD-PBE0, HISS, with the search for lower states, in our DFT code (174 atoms): 54 s on one H200.", "HSE06 relaxation and single point, in our DFT code (174 atoms): 27 s on one H200.", "single points in r²SCAN, HSE06, DD-PBE0, HISS, with the search for lower states, in our DFT code (174 atoms): 130 s on one H200.", "single points in HSE06, with the search for lower states, in our DFT code (174 atoms): 44 s on one H200."]}